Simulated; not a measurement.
{"formula": "Zr3AlN", "space_group": "Cmcm", "property": "core-level shift in X-ray photoemission", "of": {"line": "Al 2p", "reference": "aluminium, in space group 225"}, "method": {"name": "r²SCAN without spin–orbit coupling, with a core electron lifted to the Fermi level on one atom in a supercell of 50 atoms, and the valence electrons relaxed (ΔSCF). Our own script subtracts the reference crystal's result", "program": "VASP 6.6.1", "known_error": "In our tests on 43 lines of metals it missed the measured shifts by 0.3 eV on average, and Pd's and Pt's in intermetallics were about 0.6 too high."}, "notes": ["A positive shift is a higher binding energy than the reference's. The initial-state part is from the level's depth in the ground state, and the screening part is positive where the hole is screened less well than in the reference. Satellites, vibrations and surfaces are left out.", "The level's depth is from the crystal's own cell, and the screening part from two runs of the supercell with the same settings, with the hole and without. There the hole's atom is a species of its own, and the others may have softer PAW files.", "The reference was calculated at its measured structure."], "structure": {"cell": {"a": 3.37, "b": 11.54, "c": 8.996}, "sites": [["Zr", "4c", 0, 0.0451, 0.25], ["Zr", "8f", 0, 0.3733, 0.0422], ["Al", "4c", 0, 0.7474, 0.25], ["N", "4a", 0, 0, 0]], "relaxed_in": "r²SCAN", "starting_structure": "a calculated one from the Materials Project"}, "values": {"binding_energy_from_the_fermi_level_eV": 71.23, "binding_energy_shift_eV": -1.47, "initial_state_part_eV": -1.56, "screening_part_eV": 0.09, "counted_from": "the Fermi level", "reference_counted_from": "the Fermi level"}, "ground_state": {"method": "r²SCAN", "program": "our DFT code", "energy_above_hull_meV_per_atom": 0, "magnetic_order": "none"}, "run_times": {"this_property": ["VASP, r²SCAN ground state with its core levels, 2 runs: 12 s (1 atom, 23×23×23 k-mesh) and 2.5 min (10 atoms, 576 k-points) on 16 vCPUs (AMD EPYC).", "VASP, r²SCAN ΔSCF core-level binding energy from a ground state and a core-hole run, 2 runs: 77 s (27 atoms, 4×4×4 k-mesh) and 8.8 min (50 atoms, 36 k-points) on 16 vCPUs (AMD EPYC).", "Together these used 3.4 vCPU-hours.", "Its runs, timed or not, include those on its reference."]}}